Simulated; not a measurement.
{"reaction": "AlMeCl2(PMe3) → AlMeCl2 + PMe3", "what": "Loss of PMe3 from dichloro(methyl)(trimethylphosphine)aluminium as a neutral molecule, in the gas", "ligands": {"Me": "methyl", "PMe3": "trimethylphosphine"}, "about": "Each species is calculated as one uncharged molecule in vacuum, in its lowest form found, whatever its form in a real solid, liquid or vapour. Molecules are chosen to fill series, and some have never been made.", "series": ["Loss of L from AlMeCl2L as a neutral molecule, in the gas"], "method": {"program": "The DFT code, in Gaussian basis sets, with all electrons and scalar relativity (X2C).", "structures": "Shapes, conformers and spins were searched with the learned potential OrbMol-v2. The lowest few of each spin were then relaxed in PBE0-D3(BJ), which also gave the harmonic vibrations. That used x2c-TZVPPall on C and H, and the energies' basis on other atoms.", "energies": "Single points on those structures, each with a search for lower electronic states, in x2c-TZVPPall (quadruple zeta from K on) with added diffuse functions, and with no counterpoise correction. Open shells are unrestricted, and so is a singlet where that lowers it. Each species has the spin that is lowest in ωB97M-V, which is the main method. ωB97M(2) is a double hybrid.", "CCSD(T)": "On restricted Hartree–Fock orbitals, in x2c-TZVPPall, plus MP2's change on going to x2c-QZVPPall with added diffuse functions. Hf to Hg instead have cc-pwCVTZ-PP and cc-pwCVQZ-PP, with core potentials. The valence is correlated, with any shells just under it, and the rest is frozen. It isn't extrapolated to a complete basis.", "thermal_terms": "An ideal gas at 1 bar, of rigid rotors with PBE0-D3(BJ)'s unscaled harmonic vibrations. The entropy of modes under about 100 cm⁻¹ is damped by Grimme's formula. Only one conformer counts, so entropies and free energies of floppy molecules are rough. All the methods share these terms, and the spin–orbit shift.", "charges_and_bond_orders": "Intrinsic charges and spin populations come from the DFT code's own form of intrinsic atomic orbitals, and bond orders are Wiberg–Mayer indices in similar orbitals.", "spin_orbit_coupling": "Only degenerate radicals' first-order lowering is counted, from their PBE0 orbitals, or for a free atom from the DFT code's built-in PBE atom."}, "check_against_measurements": "On 25 measured binding enthalpies of neutral ligands (mostly CO on transition metals, and amines and ethers on group 13), ωB97M-V is off by a mean of 13 kJ/mol (12%), and misses the marks that were set beforehand. Its changes between like molecules are 52% off, and 23 of the 27 clear ones have the right sign. The other methods' mean errors are PBE0-D3(BJ) 14% (a miss), r²SCAN-D4 17% (a miss), ωB97M(2) 27% (a miss), CCSD(T) 9.9% on 18. CCSD(T)'s leaves out 2 cases with a free Cu atom or opposed spins, withheld by a rule made after this check showed that such values can be far off.", "check_of_the_search": "Of 139 random reactions that were searched again, with 2.5 times the effort and other random starts, 0 of 263 species and 2 of 32 saddles came out over 4 kJ/mol lower. The largest fall in a barrier was 41 kJ/mol (13%). The reaction enthalpies moved by a mean of 0.1 kJ/mol (0.04%). That leaves out 1 whose repeat hadn't ended.", "products_less_reactants": {"enthalpy_at_298_K_kJ_per_mol": {"ωB97M-V": 121.7, "PBE0-D3(BJ)": 136.8, "r²SCAN-D4": 131.1, "ωB97M(2)": 122.3, "CCSD(T)": 121.3}, "agreement": "The 5 values agree on its sign. They span 16 kJ/mol, or 13% of ωB97M-V's.", "its_parts_kJ_per_mol": {"ωB97M-V electronic energy": 128.6, "spin–orbit shift": 0.0, "PBE0-D3(BJ) zero-point energy": -5.8, "heating to 298 K": -1.1}, "PBE0-D3(BJ)_entropy_at_298_K_J_per_mol_K": 167, "ωB97M-V_Gibbs_energy_at_1_bar_kJ_per_mol": {"298 K": 72, "500 K": 36, "700 K": 1}, "D3(BJ)_dispersion's_part_of_PBE0's_value_kJ_per_mol": 21.3}, "the_broken_bond_in_PBE0-D3(BJ)": {"ligand": "PMe3", "distances_Å": {"Al–P": 2.432}, "bond_order": 0.6, "relaxed_force_constant_N_per_m": 104, "ligand's_intrinsic_charge_e": 0.42, "ligand's_Bader_charge_e": 0.07, "electronic_energy_to_part_the_unrelaxed_fragments_kJ_per_mol": 189, "their_relaxation_afterwards_kJ_per_mol": {"the rest": -31, "the ligand": -15}}, "ceilings_on_the_rate": {"method": "A rough ceiling, as no path was searched: the equilibrium constant, times the rate at which the two products would rejoin if every collision of hard spheres 5 Å across did so, and at most kT/h. A barrier to rejoining, a change of spin or the need to line up makes the real rate lower, perhaps by powers of ten. It's the forward rate alone, in the high-pressure limit, so a small molecule at a reactor's pressure can be far slower, and a surface far faster. The rates aren't checked against measurements, and an error of 10 kJ/mol changes one 8-fold at 300 °C. The methods share their entropies, whose error can be tenfold too, and isn't in the spread.", "200 °C": {"log10_of_the_rate_per_s": {"ωB97M-V": 5.2, "PBE0-D3(BJ)": 3.6, "r²SCAN-D4": 4.2, "ωB97M(2)": 5.2, "CCSD(T)": 5.3}, "spread_across_methods_in_powers_of_ten": 1.7, "in_ωB97M-V": {"set_by": "the products' parting", "ΔH_kJ_per_mol": 119, "log10_of_the_prefactor_of_exp(−ΔH/RT)_per_s": 18.4}}, "300 °C": {"log10_of_the_rate_per_s": {"ωB97M-V": 7.6, "PBE0-D3(BJ)": 6.2, "r²SCAN-D4": 6.7, "ωB97M(2)": 7.5, "CCSD(T)": 7.6}, "spread_across_methods_in_powers_of_ten": 1.4, "in_ωB97M-V": {"set_by": "the products' parting", "ΔH_kJ_per_mol": 117, "log10_of_the_prefactor_of_exp(−ΔH/RT)_per_s": 18.3}}, "400 °C": {"log10_of_the_rate_per_s": {"ωB97M-V": 9.2, "PBE0-D3(BJ)": 8.1, "r²SCAN-D4": 8.5, "ωB97M(2)": 9.2, "CCSD(T)": 9.3}, "spread_across_methods_in_powers_of_ten": 1.2, "in_ωB97M-V": {"set_by": "the products' parting", "ΔH_kJ_per_mol": 116, "log10_of_the_prefactor_of_exp(−ΔH/RT)_per_s": 18.2}}}, "species": [{"species": "AlMeCl2(PMe3)", "name": "dichloro(methyl)(trimethylphosphine)aluminium", "formula": "C4H12AlCl2P", "spin": "singlet", "starts_relaxed": {"by the learned potential": 40, "by DFT, until clearly higher": 1}, "in_PBE0-D3(BJ)": {"bonds_to_the_centre": [{"ligand": "Me", "count": 1, "distances_Å": {"Al–C": 1.946}, "bond_order": 0.8, "relaxed_force_constant_N_per_m": 234, "ligand's_intrinsic_charge_e": -0.39}, {"ligand": "Cl", "count": 2, "distances_Å": {"Al–Cl": 2.149}, "bond_order": 0.8, "relaxed_force_constant_N_per_m": 194, "ligand's_intrinsic_charge_e": -0.44}, {"ligand": "PMe3", "count": 1, "distances_Å": {"Al–P": 2.432}, "bond_order": 0.6, "relaxed_force_constant_N_per_m": 104, "ligand's_intrinsic_charge_e": 0.42}], "angles_degrees": {"C–Al–Cl": [117], "C–Al–P": [111], "Cl–Al–Cl": [114], "Cl–Al–P": [97]}, "centre's_charge_e": {"intrinsic": 0.85, "Bader": 2.36}, "dipole_moment_D": 6.93, "highest_filled_level_eV": -7.47, "orbital_gap_eV": 6.87, "zero_point_energy_kJ_per_mol": 402.9, "entropy_at_298_K_J_per_mol_K": 491, "strongest_harmonic_infrared_bands_[cm⁻¹,km/mol]": [[498, 93], [661, 140], [686, 77], [969, 58], [985, 64]], "atoms_Å": "Al 0.000 0.000 0.000; C -1.750 -0.849 0.064; H -1.761 -1.799 -0.476; H -2.073 -1.036 1.092; H -2.504 -0.206 -0.399; Cl 0.304 1.713 1.262; Cl 0.932 0.178 -1.928; C 1.443 -1.791 2.768; P 1.699 -1.414 1.013; C 3.303 -0.579 0.933; C 1.952 -3.015 0.200; H 2.283 -2.350 3.182; H 1.327 -0.852 3.311; H 0.528 -2.372 2.886; H 3.537 -0.374 -0.112; H 3.226 0.373 1.458; H 4.091 -1.188 1.378; H 2.786 -3.560 0.645; H 1.044 -3.613 0.284; H 2.151 -2.839 -0.857"}}, {"species": "AlMeCl2", "name": "dichloro(methyl)aluminium", "formula": "CH3AlCl2", "spin": "singlet", "starts_relaxed": {"by the learned potential": 24, "by DFT, until clearly higher": 3}, "in_PBE0-D3(BJ)": {"bonds_to_the_centre": [{"ligand": "Me", "count": 1, "distances_Å": {"Al–C": 1.927}, "bond_order": 0.84, "relaxed_force_constant_N_per_m": 249, "ligand's_intrinsic_charge_e": -0.35}, {"ligand": "Cl", "count": 2, "distances_Å": {"Al–Cl": 2.09}, "bond_order": 0.95, "relaxed_force_constant_N_per_m": 259, "ligand's_intrinsic_charge_e": -0.37}], "angles_degrees": {"C–Al–Cl": [121, 122], "Cl–Al–Cl": [116]}, "centre's_charge_e": {"intrinsic": 1.09, "Bader": 2.35}, "dipole_moment_D": 2.06, "highest_filled_level_eV": -8.89, "orbital_gap_eV": 7.95, "zero_point_energy_kJ_per_mol": 101.7, "entropy_at_298_K_J_per_mol_K": 343, "strongest_harmonic_infrared_bands_[cm⁻¹,km/mol]": [[421, 20], [569, 106], [664, 36], [701, 89], [720, 125]], "atoms_Å": "Al 0.000 0.000 0.000; C -1.059 0.596 1.495; H -0.999 -0.094 2.337; H -2.108 0.681 1.201; H -0.736 1.586 1.824; Cl 0.456 1.287 -1.582; Cl 0.739 -1.949 -0.143"}}, {"species": "PMe3", "name": "trimethylphosphine", "formula": "C3H9P", "smiles": "CP(C)C", "spin": "singlet"}], "run_times": ["search over shapes, conformers and spins, with the learned potential OrbMol-v2, 3 runs (7 to 20 atoms): 17 to 184 s each on 4 vCPUs (AMD EPYC).", "PBE0-D3(BJ) relaxations and vibrations, in the DFT code (20 atoms): 172 s on 8 vCPUs (AMD EPYC).", "single points in four functionals, with PBE0's charges and bond orders, in the DFT code (20 atoms): 126 s on 8 vCPUs (AMD EPYC).", "PBE0-D3(BJ) relaxations and vibrations, in the DFT code, 2 runs (7 to 13 atoms): 23 to 74 s each on 4 vCPUs (AMD EPYC).", "single points in four functionals, with PBE0's charges and bond orders, in the DFT code, 2 runs (7 to 13 atoms): 30 to 56 s each on 4 vCPUs (AMD EPYC).", "CCSD(T) in a triple-zeta basis, and MP2 in a quadruple-zeta one, in the DFT code (20 atoms): 248 s on 32 vCPUs (AMD EPYC).", "CCSD(T) in a triple-zeta basis, and MP2 in a quadruple-zeta one, in the DFT code (7 atoms): 20 s on 8 vCPUs (AMD EPYC).", "CCSD(T) in a triple-zeta basis, and MP2 in a quadruple-zeta one, in the DFT code (13 atoms): 18 s on 16 vCPUs (AMD EPYC).", "PBE0-D3(BJ) single points of the two unrelaxed fragments, in the DFT code (7 atoms): 10 s on 4 vCPUs (AMD EPYC)."]}